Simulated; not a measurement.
{"formula": "Ca3Pt4Zn7", "space_group": "C2/m", "property": "plasma frequency and Fermi velocity", "method": {"name": "r²SCAN", "program": "The DFT code and BoltzTraP2 26.3.1", "known_error": "In our tests on 28 metals, its plasma frequencies missed the measured ones by 13% in the median and were mostly too high, most of all in the magnets Fe and FeSn, at 1.7 and 2.6 times the measured."}, "notes": ["BoltzTraP2 interpolated the bands from 4730 irreducible k-points. The sums over the Fermi surface are at 300 K, without spin–orbit coupling. The plasma frequency is Drude's, unscreened. All electrons are taken to have one mean free path λ, which isn't calculated. Correlations that make electrons heavier are left out."], "values": {"plasma_frequency_eV": 3.94, "rms_fermi_velocity_1e5_m_per_s": 5.27, "resistivity_times_mean_free_path_1e-16_ohm_m2": 18.3, "lowest_plasma_frequency_eV": 3.14, "highest_plasma_frequency_eV": 4.95, "resistivity_times_mean_free_path_along_best_axis_1e-16_ohm_m2": 12.4, "resistivity_times_mean_free_path_along_worst_axis_1e-16_ohm_m2": 28.2}, "structure": {"cell": {"a": 15.493, "b": 4.287, "c": 9.301, "beta": 124.72}, "sites": [["Ca", "2a", 0, 0, 0], ["Ca", "4i", 0.3017, 0, 0.2973], ["Pt", "4i", 0.1158, 0, 0.8292], ["Pt", "4i", 0.3337, 0, 0.7085], ["Zn", "2c", 0, 0, 0.5], ["Zn", "4i", 0.1445, 0, 0.4185], ["Zn", "4i", 0.3209, 0, 0.974], ["Zn", "4i", 0.4981, 0, 0.7112]], "relaxed_in": "r²SCAN", "starting_structure": "a calculated one from the Alexandria database"}, "ground_state": {"method": "r²SCAN", "program": "dft", "energy_above_hull_meV_per_atom": 27, "magnetic_order": "none"}, "notes_on_the_results": {"notes": ["The plasma frequency is 4.95 eV along b, 3.48 at 10° from the normal to the bc plane and 3.14 at 10° from c, with a root mean square of 3.94. On their own k-mesh, these sums have 0.39 states per eV and atom at the Fermi level.", "The resistivity times λ is 12.4 × 10⁻¹⁶ Ω m² along b, 21.2 at 17° from a and 28.2 at 17° from the normal to the ab plane, with a harmonic mean of 18.3."]}, "run_times": {"this_property": ["r²SCAN single point with band energies, 13 runs (14 atoms, 189 k-points): from 16 s (bands at 85 k-points) to 62 s (bands at 1,182 k-points) on 16 vCPUs (AMD EPYC), summing to 9.2 min.", "BoltzTraP2, band interpolation and Boltzmann transport, 4 runs (14 atoms, 7 bands): from 3 s (85 irreducible k-points) to 15 s (1,690 irreducible k-points) on 4 vCPUs (AMD EPYC), summing to 30 s.", "BoltzTraP2, band interpolation and Boltzmann transport (14 atoms, 7 bands, 4,730 irreducible k-points): 52 s on 32 vCPUs (AMD EPYC).", "Together these used 2.9 vCPU-hours."]}}